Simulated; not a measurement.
{"subject": "Diffusion of one Ir adatom on Ti(0001) under 1.5% of biaxial compression", "series": ["Adatoms on Ti(0001) under 1.5% of biaxial compression, in which the adatom changes", "Ir adatoms on Ti(0001), under strain, in which the biaxial strain changes"], "substrate": "The cell has Ti₆₄ and one adatom, in 11.43 × 11.43 Å at 60°, and is 22.2 Å high. It was cut from the hcp crystal (a = 2.901 Å in PBEsol, and r²SCAN+rVV10's c/a of 1.580), with close-packed rows along x, and its lowest 32 atoms are held. In PBEsol the slab's moments of over 0.3 μB are all parallel. The clean slab was relaxed in each semilocal method, also from one random shake, which found nothing lower by over 0.02 eV. No other reconstruction was tried, whatever the real face does.", "method": {"PBEsol": "Plane-wave PAW in the DFT code, with a cutoff of 420 eV (the middle of a smooth one), 3 × 3 k-points centred on Γ, Gaussian smearing of 0.15 eV extrapolated to zero, and a dipole correction. Spin is collinear, with a free moment. Each site and saddle is converged to 0.03 eV/Å on DFT's own forces, and each saddle's DFT curvature along its path is negative or nearly zero, unless a doubt says otherwise. Forces had an SCF tolerance of 1e-6 eV an atom, which is looser than the default. Each energy had the default, and the program's search for lower electronic states. In a magnetic slab that search keeps the order of the slab's moments.", "r²SCAN+rVV10": "Converged in the same way at its own lattice constant (+0.9%), with a cutoff of 570 eV. PBEsol's points didn't give its barriers, so it had a search of its own, from those paths.", "RPBE": "Converged in the same way at its own lattice constant (+2.3%), with a cutoff of 420 eV. Its points began at PBEsol's, and it had no search of its own for other sites or paths.", "search": "The learned potential PET-MAD-S v1.6.0 and then PET-OMAD-S v1.0.0, corrected to this case's 15 PBEsol points, proposed the structures. From 6 unlike places it found 1 site and traced 1 path between sites, and 6 exchanges with one surface atom, of which DFT followed the lowest if it came within about 0.6 eV of the hops. Every energy here is DFT's, but which sites a saddle joins, and the stability of each point in other directions, rest on that corrected potential. An exchange that DFT didn't follow can still end far below the adatom's lowest site.", "left_out": "The energies have no zero-point or thermal part, and no spin–orbit coupling. The cell is neutral, and the surface has no defects but those named."}, "known_errors": ["No measurement on a strained, capped, alloyed or partly covered metal was compared. Against 87 measured barriers on flat faces, mostly of metals, r²SCAN+rVV10's median error is 26% (0.08 eV), more often too high than too low, which misses our mark of 20%. Between cases that share an adatom or a substrate and differ by over 0.1 eV, it has the right order in 169 of 186 pairs, with a mean error of 47% of the mean difference. The measurements have errors too, and those of different laboratories sometimes differ severalfold. On the 67 that all three have, the median errors are 25% in r²SCAN+rVV10, 26% in PBEsol and 19% in RPBE.", "Against 26 measured adsorption energies of metal atoms, nearly all on metals, r²SCAN+rVV10's median error is 26% (0.53 eV; always guessing the measured median gives 15%), and it binds too strongly in 21. That misses our mark of 10%.", "A harder search from other starts, begun on another potential, was made for 24 random cases of this sort. It changed none of 31 barriers by over 0.03 eV, and 2 more had a value in only one of the searches. Rearranged structures are only met by chance, and it met one over 0.1 eV below the usual search's lowest in 1 of those cases. In one its lowest site was 1.6 eV (20%) higher.", "In 15 random cases on flat metals, two more layers with a finer k-mesh and more vacuum changed barriers by a mean of 0.01 eV (2% of their mean size) and at most 0.03 eV, and adsorption energies by a mean of 0.04 eV (1% or less of their mean size) and at most 0.14 eV. In 1 case the larger cell gave no barrier. In one more the two cells' lowest sites were unlike structures, 2.8 eV apart.", "In 11 random cases on flat metals, a wider cell changed barriers by a mean of 0.01 eV (3% of their mean size) and at most 0.07 eV, and adsorption energies by a mean of 0.04 eV (1% of their mean size) and at most 0.11 eV. In one more the two cells' lowest sites were unlike structures, 1.1 eV apart."], "meanings": "An adsorption energy is from the clean slab and the free atom, and is negative where the atom binds. A barrier for hopping is the highest saddle on the lowest route that was found from the adatom's lowest site to a copy of it, less that site's energy. A structure counts as rearranged, and not as a site, if an atom of the slab has left its place, or if the adatom lies over 2 Å below where it would touch the slab from above (by covalent radii).", "doubts": ["Some of these results are doubtful; see the notes after them."], "energies_eV": {"barrier for hopping, in the easiest direction": {"PBEsol": 0.34, "r²SCAN+rVV10": 0.289, "RPBE": 0.291}, "adsorption energy": {"PBEsol": -9.276, "r²SCAN+rVV10": -8.111, "RPBE": -7.674}}, "agreement_between_methods": ["The barrier for hopping spans 0.051 eV among these 3 methods, or 17% of their mean size.", "The adsorption energy spans 1.602 eV among these 3 methods, or 19% of their mean size.", "They agree on the sign of each energy that more than one of them gives."], "rates_per_second": {"about": "At 25, 100, 250 and 400 °C, for crossing one copy of that saddle from the site that its barrier counts from, by transition-state theory with no tunnelling or recrossing. Every method takes PBEsol's prefactors, which treat the adatom alone, on a held slab, as a quantum harmonic oscillator. The prefactors haven't been checked against measurements, and an error of 0.1 eV in a barrier changes a rate 49-fold at 25 °C and 5.6-fold at 400 °C.", "hopping, in the easiest direction": {"prefactor": "2.1e12, 2.1e12, 2.1e12, 2.1e12 (from vibrations of 2.3, 2.3 and 5.1 THz at the site, and 2.5 and 5.0 THz across the saddle)", "PBEsol": "3.8e6, 5.5e7, 1.1e9, 6.1e9", "r²SCAN+rVV10": "2.8e7, 2.7e8, 3.5e9, 1.5e10", "RPBE": "2.6e7, 2.5e8, 3.4e9, 1.4e10", "fastest_over_slowest": "7.3, 4.9, 3.1, 2.4"}}, "routes_in_PBEsol": {"barrier for hopping, in the easiest direction": "Routes of this height span the whole plane. On the corrected potential one of them has 1 move, of 2.9 Å, and advances by (2.9, 0.0) Å."}, "sites_and_saddles_in_PBEsol": {"lowest site": {"place": "an fcc hollow (above no atom of the second layer)", "nearest_neighbours_A": "1 Ti at 2.36, 2 Ti at 2.37", "height_over_the_clean_slab's_outermost_atom_A": 1.61, "most_displaced_atom_of_the_slab": "Ti, by 0.16 Å", "adatom's_Hirshfeld_moment_muB_along_the_top_layer's": 0.0, "change_in_the_work_function_eV": -0.08, "atoms_around_the_adatom_A": "Ir 0.00 0.00 0.00; Ti -1.43 0.82 -1.69; Ti 1.45 0.81 -1.68; Ti 0.01 -1.68 -1.68; Ti 0.01 3.19 -1.48; Ti -2.77 -1.62 -1.48; Ti 2.80 -1.63 -1.49; Ti 0.02 1.66 -3.85; Ti -1.44 -0.86 -3.85"}, "saddle of the hop": {"energy_over_the_lowest_site_eV": 0.34, "place": "0.4 Å from an hcp hollow (above an atom of the second layer)", "nearest_neighbours_A": "1 Ti at 2.30, 2 Ti at 2.43", "height_over_the_clean_slab's_outermost_atom_A": 1.65, "most_displaced_atom_of_the_slab": "Ti, by 0.25 Å", "adatom's_Hirshfeld_moment_muB_along_the_top_layer's": 0.0, "change_in_the_work_function_eV": -0.06, "adatom's_rough_share_of_the_motion_along_the_path": 0.66, "atoms_around_the_adatom_A": "Ir 0.00 0.00 0.00; Ti 1.13 -0.65 -1.90; Ti -0.38 1.81 -1.57; Ti -1.76 -0.58 -1.57; Ti 2.49 1.80 -1.46; Ti -0.32 -3.05 -1.46; Ti -0.44 0.25 -3.93; Ti -3.26 1.88 -1.68"}}, "in_the_other_searches": {"r²SCAN+rVV10": {"lowest site": {"place": "0.3 Å from a bridge", "nearest_neighbours_A": "2 Ti at 2.33, 1 Ti at 2.54", "size_of_the_adatom's_moment_muB": 0.09}, "saddle of the easiest hop": {"place": "0.4 Å from an hcp hollow (above an atom of the second layer)", "nearest_neighbours_A": "1 Ti at 2.30, 2 Ti at 2.44", "size_of_the_adatom's_moment_muB": 0.07}}}, "clean_surface": {"work_function_eV": {"PBEsol": 4.54, "r²SCAN+rVV10": 4.06, "RPBE": 4.06}, "top_layer's_d_band_centre_from_the_Fermi_level_eV": {"PBEsol": {"Ti": 1.08}}, "largest_Hirshfeld_moment_of_an_atom_muB": {"PBEsol": 0.66, "r²SCAN+rVV10": 1.59, "RPBE": 1.11}}, "free_atom": {"moment_muB": {"PBEsol": 3.0, "r²SCAN+rVV10": 3.0, "RPBE": 3.0}}, "notes_on_the_results": {"doubts": ["For the lowest site, saddle of the hop and clean slab, the program warned in PBEsol that it couldn't confirm the electronic state as the lowest."]}, "run_times": ["r²SCAN+rVV10 relaxation of a bulk metal in the DFT code (2 atoms): 12 s on 8 vCPUs (AMD EPYC).", "r²SCAN+rVV10 relaxation of a clean slab (64 atoms): 1,261 s on 16 vCPUs (AMD EPYC).", "PBEsol relaxation of a bulk metal in the DFT code (2 atoms): 9 s on 8 vCPUs (AMD EPYC).", "PBEsol relaxation of a clean slab, 2 runs (64 atoms): 81 to 819 s each on 16 vCPUs (AMD EPYC, Intel Xeon).", "search for sites and paths on the learned potential PET-MAD-S v1.6.0 (65 atoms): 394 s on 8 vCPUs (AMD EPYC).", "PBEsol single points that steer the search in the DFT code, 4 runs (65 atoms): 244 to 771 s each on 16 vCPUs (AMD EPYC, AMD EPYC 9755, Intel Xeon, Intel Xeon 6975P-C).", "search for sites and paths on the learned potential PET-OMAD-S v1.0.0, corrected to the DFT points so far, 4 runs (65 atoms): 135 to 385 s each on 8 vCPUs (AMD EPYC).", "PBEsol points that settle a minimum, and its search for lower states, in the DFT code, 2 runs (65 atoms): 541 to 1,119 s each on 16 vCPUs (AMD EPYC, Intel Xeon).", "PBEsol points that settle a saddle, and its search for lower states, in the DFT code (65 atoms): 1,710 s on 16 vCPUs (Intel Xeon).", "PBEsol single point of a clean slab, with the search for lower states, in the DFT code (64 atoms): 470 s on 16 vCPUs (AMD EPYC).", "PBEsol states of a free atom in the DFT code (1 atoms): 30 s on 8 vCPUs (AMD EPYC).", "PBEsol single points for the adatom's vibrations in the DFT code, 2 runs (65 atoms): 392 to 651 s each on 16 vCPUs (Intel Xeon, Intel Xeon 6975P-C).", "r²SCAN+rVV10 single point of a clean slab, with the search for lower states, in the DFT code (64 atoms): 734 s on 16 vCPUs (AMD EPYC).", "r²SCAN+rVV10 states of a free atom in the DFT code (1 atoms): 242 s on 8 vCPUs (AMD EPYC).", "r²SCAN+rVV10 points that settle a saddle, and its search for lower states, in the DFT code (65 atoms): 3,202 s on 16 vCPUs (Intel Xeon 6975P-C).", "r²SCAN+rVV10 points that settle a minimum, and its search for lower states, in the DFT code, 2 runs (65 atoms): 1,729 to 1,781 s each on 16 vCPUs (AMD EPYC, Intel Xeon).", "r²SCAN+rVV10 single points that steer the search in the DFT code (65 atoms): 662 s on 16 vCPUs (AMD EPYC).", "RPBE relaxation of a bulk metal in the DFT code (2 atoms): 9 s on 8 vCPUs (AMD EPYC).", "RPBE relaxation of a clean slab, 2 runs (64 atoms): 89 to 348 s each on 16 vCPUs (AMD EPYC, Intel Xeon).", "RPBE single point of a clean slab, with the search for lower states, in the DFT code (64 atoms): 494 s on 16 vCPUs (Intel Xeon).", "RPBE states of a free atom in the DFT code (1 atoms): 49 s on 8 vCPUs (AMD EPYC).", "RPBE points that settle a saddle, and its search for lower states, in the DFT code (65 atoms): 658 s on 16 vCPUs (AMD EPYC).", "RPBE points that settle a minimum, and its search for lower states, in the DFT code (65 atoms): 715 s on 16 vCPUs (AMD EPYC)."]}